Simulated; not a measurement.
{"formula": "CrN", "space_group": "Pmmn", "property": "electric field gradients and quadrupole couplings", "method": {"name": "r²SCAN", "program": "dft", "known_error": "In our tests on 74 crystals, none a known magnet or with a U, 83 quadrupole couplings lay typically 10% from the measured ones, but small ones can be far off, and in four salts with nearly degenerate d orbitals Fe's Mössbauer splittings were mostly 1.6 to 3 times too large."}, "notes": ["The gradients are for atoms at rest. Vzz is the tensor's principal value of largest size. A coupling is the size of eQVzz/h, for the isotope's tabulated quadrupole moment Q (Stone, IAEA, INDC(NDS)-0833, 2021). A site's number counts its element's sites in the structure's order.", "The gradients are those of the magnetic state, whose order, uneven filling of the orbitals or slight distortion can give a site a gradient or an asymmetry that the structure's symmetry forbids. Where it makes a site's atoms differ, the largest is given. An NQR line leaves out the hyperfine field of that order, which would split it.", "The remaining notes are on the crystal's structure and ground state.", "r²SCAN can give a metal moments that are too large, or that the real one lacks, and can choose the wrong order."], "caution": "Some of these results are doubtful; see the notes after them.", "values": {"sites": {"Cr1": {"Vzz_1e21_V_per_m2": -1.64, "asymmetry": 0.71, "isotope": "53Cr", "quadrupole_coupling_size_MHz": 5.96, "highest_NQR_line_MHz": 3.22}, "Cr2": {"Vzz_1e21_V_per_m2": -2.95, "asymmetry": 0.83, "isotope": "53Cr", "quadrupole_coupling_size_MHz": 10.7, "highest_NQR_line_MHz": 5.93}, "N1": {"Vzz_1e21_V_per_m2": 0.04}, "N2": {"Vzz_1e21_V_per_m2": 0.61, "asymmetry": 0.85, "Vzz_axis": "at 46° to its shortest bond (to Cr)", "isotope": "14N", "quadrupole_coupling_size_MHz": 0.303, "highest_NQR_line_MHz": 0.292}}}, "structure": {"origin_choice": 2, "cell": {"a": 3.1, "b": 9.726, "c": 4.464}, "sites": [["Cr", "2a", 0.25, 0.25, 0.0903], ["Cr", "4e", 0.25, 0.6046, 0.4447], ["N", "2b", 0.25, 0.75, 0.1645], ["N", "4e", 0.25, 0.0868, 0.3168]], "relaxed_in": "r²SCAN", "starting_structure": "a calculated one from the Alexandria database"}, "ground_state": {"method": "r²SCAN", "program": "dft", "energy_above_hull_meV_per_atom": 284, "magnetic_order": "antiferromagnetic"}, "notes_on_the_results": {"notes": ["By Löwdin's projections, N1's p orbital along the axis of Vzz holds 1.41 electrons, and the two across it 1.39 each on average; N2's p orbital along the axis of Vzz holds 1.37 electrons, and the two across it 1.39 each on average. These counts move charge from anions to cations, so they compare only between sites with like neighbours, and to about 0.03 electron. In our tests an imbalance of under 0.2 electron followed the gradient poorly.", "At Cr1 and Cr2, a coarser mesh of k-points may change the gradient by up to a quarter, or by 0.04 × 10²¹ V/m² where it is small.", "At N1 the asymmetry comes out as 0.36, with Vzz along a, and 14N's coupling and highest NQR line as 0.02 and 0.016 MHz. Only Vzz is given as a value, and it shows only that the gradient is near zero, since in a metal so small a one may be mostly the k-mesh's noise.", "Where the asymmetry is near 1, Vzz's sign and axis say little.", "The remaining notes are on the crystal's structure and ground state.", "The crystal lies 284 meV per atom above another structure of this formula, a measured one (COD 9016422) in space group Fm-3m."]}, "run_times": {"this_property": ["r²SCAN single point with electric field gradients, 2 runs (12 atoms, spin-polarised): 58 s (672 k-points) and 90 s (1,400 k-points) on 16 vCPUs (AMD EPYC).", "r²SCAN single point (12 atoms, 704 k-points, spin-polarised): 58 s on 16 vCPUs (AMD EPYC).", "Together these used 55 vCPU-minutes."]}}